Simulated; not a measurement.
{"formula": "LaRuIn", "space_group": "C2/m", "property": "plasma frequency and Fermi velocity", "method": {"name": "r²SCAN", "program": "The DFT code and BoltzTraP2 26.3.1", "known_error": "In our tests on 28 metals, its plasma frequencies missed the measured ones by 13% in the median and were mostly too high, most of all in the magnets Fe and FeSn, at 1.7 and 2.6 times the measured."}, "notes": ["BoltzTraP2 interpolated the bands from 1146 irreducible k-points. The sums over the Fermi surface are at 300 K, without spin–orbit coupling. The plasma frequency is Drude's, unscreened. All electrons are taken to have one mean free path λ, which isn't calculated. Correlations that make electrons heavier are left out."], "structure": {"cell": {"a": 12.051, "b": 4.93, "c": 5.038, "beta": 106.7}, "sites": [["La", "4i", 0.1314, 0, 0.3388], ["Ru", "4i", 0.192, 0, 0.8443], ["In", "4i", 0.4148, 0, 0.1878]], "relaxed_in": "r²SCAN", "starting_structure": "a calculated one from the Alexandria database"}, "values": {"plasma_frequency_eV": 2.84, "rms_fermi_velocity_1e5_m_per_s": 3.43, "resistivity_times_mean_free_path_1e-16_ohm_m2": 23.7, "lowest_plasma_frequency_eV": 1.83, "highest_plasma_frequency_eV": 3.24, "resistivity_times_mean_free_path_along_best_axis_1e-16_ohm_m2": 18.4, "resistivity_times_mean_free_path_along_worst_axis_1e-16_ohm_m2": 51.8}, "ground_state": {"method": "r²SCAN", "program": "dft", "energy_above_hull_meV_per_atom": 9, "magnetic_order": "none"}, "notes_on_the_results": {"notes": ["The plasma frequency is 3.24 eV along b, 3.21 at 3° from c and 1.83 at 3° from the normal to the bc plane, with a root mean square of 2.84. On their own k-mesh, these sums have 0.63 states per eV and atom at the Fermi level.", "The resistivity times λ is 18.4 × 10⁻¹⁶ Ω m² along b, 18.9 at 7° from c and 51.8 at 7° from the normal to the bc plane, with a harmonic mean of 23.7."]}, "run_times": {"this_property": ["r²SCAN single point with band energies, 5 runs (6 atoms, 360 k-points): from 8 s (bands at 152 k-points) to 18 s (bands at 1,146 k-points) on 16 vCPUs (AMD EPYC), summing to 64 s.", "BoltzTraP2, band interpolation and Boltzmann transport, 3 runs (6 atoms, 4 bands): from 3 s (152 irreducible k-points) to 5 s (1,146 irreducible k-points) on 4 vCPUs (AMD EPYC), summing to 11 s.", "Together these used 18 vCPU-minutes."]}}